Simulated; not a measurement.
{"formula": "Y2AuZn5", "space_group": "Cmcm", "property": "relaxed structure and formation energy", "method": {"name": "r²SCAN", "program": "our DFT code", "known_error": "On alloys and other crystals with few anions or none in our tests, it missed measured formation enthalpies by 0.05 eV per atom and volumes by 1.5% on average. Its competing phases and elements may have used any of our builds. Put on one zero, their energies agreed within 0.13 meV per atom in nine of ten, but about one magnetic run in fifty ended in another state."}, "notes": ["A learned potential took the relaxation's first steps, and DFT finished it. No distortion of lower symmetry was looked for, except any that an order of spins or orbitals brings, so the crystal may be unstable against one.", "The values with spin–orbit coupling rest on a further run, with no atom moved. All the others leave it out. In our tests on six compounds, our DFT code and VASP differed by 0.01 eV per atom on average in the coupling's effect on the formation energy.", "The hull is built from a list of measured and predicted phases of these elements, in the same method. Most of those were relaxed by a learned potential and then loosely by DFT, which in a few left the potential's cell as it was.", "In our tests the cohesive energies of 22 transition metals missed by 0.4 eV per atom on average, and a compound carries its elements' errors in proportion.", "The states at the Fermi level are averaged over about 0.1 eV.", "A label such as Y1 counts that element's sites, in the structure's order.", "The formation energy is relative to hcp Y (ferromagnetic in r²SCAN, unlike the real metal; the moments lower that metal by about 40 meV per Y atom), fcc Au and hcp Zn.", "Our list of phases has no other structure of this formula, so none was compared."], "values": {"formation_energy_eV_per_atom": -0.496, "energy_above_hull_meV_per_atom": 17, "cohesive_energy_eV_per_atom": 2.87, "band_gap_eV": 0.0, "states_at_fermi_level_per_eV_per_atom": 0.48, "unenhanced_sommerfeld_coefficient_mJ_per_K2_per_mol_of_atoms": 1.14, "density_g_per_cm3": 7.75, "volume_Å3_per_atom": 18.78, "magnetic_order": "none", "formation_energy_with_spin_orbit_eV_per_atom": -0.506, "band_gap_with_spin_orbit_eV": 0.0, "states_at_fermi_level_with_spin_orbit_per_eV_per_atom": 0.48, "dimensions_of_bonding": 3, "is_polar": false, "nearest_neighbours_Å": {"Zn–Zn": 2.46, "Au–Zn": 2.55, "Y–Zn": 3.02}, "neighbours": {"Y1": "10 Zn (2 at 3.17, 4 at 3.23 and 4 at 3.51 Å) and 4 Au at 3.17 Å", "Y2": "13 Zn at 3.02 to 3.43 Å and 2 Au at 3.12 Å", "Au": "3 Zn (1 at 2.55 and 2 at 2.61 Å) and 6 Y (2 at 3.12 and 4 at 3.17 Å)", "Zn1": "6 Zn (2 at 2.51 and 4 at 2.77 Å), 1 Au at 2.55 Å and 5 Y (1 at 3.16 and 4 at 3.51 Å)", "Zn2": "6 Zn at 2.46 to 2.77 Å and 4 Y (2 at 3.08, 1 at 3.17 and 1 at 3.20 Å)", "Zn3": "4 Zn (2 at 2.46, 1 at 2.51 and 1 at 2.68 Å), 1 Au at 2.61 Å and 5 Y (2 at 3.02, 2 at 3.23 and 1 at 3.43 Å)"}, "shortest_distances_of_other_pairs_Å": {"Y–Y": 3.85}, "lowest_mixture_of_other_formulas": [{"formula": "Y3Zn11", "space_group": "Immm", "share_of_atoms": 0.438, "formation_energy_eV_per_atom": -0.381, "structure_is_from": "the Materials Project"}, {"formula": "YAuZn", "space_group": "Pnma", "share_of_atoms": 0.375, "formation_energy_eV_per_atom": -0.749, "structure_is_by_analogy": true}, {"formula": "YZn5", "space_group": "P6/mmm", "share_of_atoms": 0.188, "formation_energy_eV_per_atom": -0.345, "structure_is_from": "the Materials Project"}], "energy_above_that_mixture_meV_per_atom": 17}, "structure": {"cell": {"a": 4.203, "b": 16.037, "c": 8.918}, "sites": [["Y", "4a", 0, 0, 0], ["Y", "4c", 0, 0.1956, 0.25], ["Au", "4c", 0, 0.5518, 0.25], ["Zn", "4c", 0, 0.3929, 0.25], ["Zn", "8f", 0, 0.1881, 0.6089], ["Zn", "8f", 0, 0.3477, 0.5199]], "relaxed_in": "r²SCAN", "before_relaxation": {"source": "a calculated one from the Alexandria database", "space_group": "Cmcm", "cell": {"a": 4.26, "b": 16.212, "c": 8.976}, "sites": [["Y", "4a", 0, 0, 0], ["Y", "4c", 0, 0.1945, 0.25], ["Au", "4c", 0, 0.5504, 0.25], ["Zn", "4c", 0, 0.392, 0.25], ["Zn", "8f", 0, 0.1896, 0.6074], ["Zn", "8f", 0, 0.3488, 0.5214]]}}, "notes_on_the_results": {"notes": ["No lower state came from starting with parallel or opposed spins."]}, "run_times": {"relaxation_and_ground_state": ["The learned potential PET-MAD, first guess at the structure, which DFT may not use (16 atoms): 11 s on 4 vCPUs (AMD EPYC).", "Our DFT code, r²SCAN single point, 3 runs (16 atoms): from 19 s (120 k-points, light settings) to 32 s (40 k-points, spin-polarised) on 4 vCPUs (Intel Xeon), summing to 79 s.", "Our DFT code, r²SCAN single point, 9 runs: from 5 s (16 atoms, 120 k-points, spin-polarised, light settings) to 38 s (32 atoms, 72 k-points, spin-polarised, light settings) on 16 vCPUs, summing to 2.6 min.", "Our DFT code, r²SCAN relaxation, 2 runs (16 atoms): 13 s (144 k-points, 7 steps) and 20 s (288 k-points, 3 steps) on 16 vCPUs.", "Our DFT code, r²SCAN single point with band energies (16 atoms, 160 k-points, bands at 175 k-points): 37 s on 16 vCPUs (Intel Xeon).", "Our DFT code, r²SCAN single point with density of states (16 atoms, 80 k-points, 640-point k-mesh for the density of states): 12 s on 16 vCPUs (AMD EPYC).", "Our DFT code, r²SCAN+SOC single point with density of states (16 atoms, 80 k-points, 640-point k-mesh for the density of states): 41 s on 16 vCPUs (AMD EPYC).", "Together these used 80 vCPU-minutes."]}}